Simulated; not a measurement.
{"formula": "La2Pd4As3Te", "space_group": "P-4m2", "property": "orbital make-up of the electronic states", "method": {"name": "r²SCAN, with Löwdin's projections of the states", "program": "our DFT code", "known_error": "In our tests on 61 crystals, our DFT code and VASP agreed within 0.05 eV on a centre and 1 point on a share nine times in ten, but another choice of orbitals often changes a share by 10 to 60% of itself, and typically moves a centre by 0.1 eV, or by 0.3 for an early metal's d and 0.7 for a metal's p."}, "notes": ["Our DFT code projects the states on free atoms' orbitals, made orthogonal by Löwdin's method, and our own script averages over energy, so counts and shares are approximate.", "A shell's centre is the mean energy of the middle 80% of its filled states, over all its element's atoms, and its marks are the means around their 10% and 90% points. Its count includes its share of the bonds, so a formally empty shell has one too.", "Energies are from the Fermi level, and states are counted down to −12 eV, or −17 for La 5d, As 4s, As 4p, Te 5s and Te 5p. A shell may have gaps between its marks, so its centre is a mean and needn't be a level. Weight in a distant band can pull a mark far out, and the centre too.", "Densities of states are of both spins, and are converged to about 5%, except beside narrow peaks and in dips. Those at the Fermi level are averaged over about 0.1 eV, so beside a steep edge they take in its tail.", "The rest of the states lies in shells that aren't named, such as most elements' outer s, or in no orbital, as between the atoms. Most metals' empty p shells aren't projected on, so their neighbours' counts and shares take in part of that weight.", "The d shell of La is wide enough to take in part of the neighbours' states, so its weight in the filled states and at the Fermi level can be too high.", "The f shell of La is empty in the free atom, so its count is mixed in from other states, and its weight in the filled states and at the Fermi level depends much on the projection.", "These states are calculated without spin–orbit coupling, which would split Te 5p."], "values": {"filled_shells": {"La 5d": {"electrons_per_atom": 2.0, "centre_eV": -2.77, "lower_mark_eV": null, "upper_mark_eV": -0.5}, "La 4f": {"electrons_per_atom": 0.2, "centre_eV": -1.86, "lower_mark_eV": -4.9, "upper_mark_eV": -0.2}, "Pd 4d": {"electrons_per_atom": 9.2, "centre_eV": -3.52, "lower_mark_eV": -5.3, "upper_mark_eV": -1.6}, "As 4s": {"electrons_per_atom": 1.6, "centre_eV": -11.48, "lower_mark_eV": -12.2, "upper_mark_eV": -5.6}, "As 4p": {"electrons_per_atom": 3.6, "centre_eV": -3.72, "lower_mark_eV": -5.9, "upper_mark_eV": -0.7}, "Te 5s": {"electrons_per_atom": 1.7, "centre_eV": -12.52, "lower_mark_eV": -13.8, "upper_mark_eV": -4.9}, "Te 5p": {"electrons_per_atom": 4.0, "centre_eV": -4.74, "lower_mark_eV": -6.9, "upper_mark_eV": -1.3}}, "states_at_the_fermi_level_per_eV_per_atom": 0.48, "mean_states_per_eV_per_atom_in_ranges_from_the_fermi_level": {"−1.5 to 0 eV": 0.57, "−0.3 to 0 eV": 0.46, "0 to 0.3 eV": 0.46, "0 to 1.5 eV": 0.4}, "shares_at_the_fermi_level_percent": {"As 4p": 31, "Pd 4d": 27, "La 5d": 19, "Te 5p": 7, "La 4f": 6, "As 4s": 2, "Te 5s": 1, "the rest": 6}, "states_at_the_fermi_level_per_eV_per_atom_of_its_element": {"La 5d": 0.47, "La 4f": 0.15, "Pd 4d": 0.33, "As 4s": 0.033, "As 4p": 0.5, "Te 5s": 0.064, "Te 5p": 0.35}}, "structure": {"cell": {"a": 4.522, "c": 10.156}, "sites": [["La", "2g", 0, 0.5, 0.2342], ["Pd", "1a", 0, 0, 0], ["Pd", "1b", 0.5, 0.5, 0], ["Pd", "2g", 0, 0.5, 0.633], ["As", "1c", 0.5, 0.5, 0.5], ["As", "2g", 0, 0.5, 0.8751], ["Te", "1d", 0, 0, 0.5]], "relaxed_in": "r²SCAN", "starting_structure": "a calculated one from the Alexandria database"}, "ground_state": {"method": "r²SCAN", "program": "our DFT code", "energy_above_hull_meV_per_atom": 124, "magnetic_order": "none"}, "notes_on_the_results": {"notes": ["Part of La 5d lies far down, among the s bands, which pull its lower mark down to −8.3 eV, so that isn't given as a value.", "Within 1.5 eV of the Fermi level the density of states, per eV and atom and averaged over about 0.1 eV, is highest (0.81) at the upper end of that range. Within 1.5 eV of the Fermi level it is lowest (0.19) at +0.85 eV."]}, "run_times": {"this_property": ["Our DFT code, r²SCAN single point with density of states (10 atoms, 256 k-points, 1,575-point k-mesh for the density of states): 45 s on 16 vCPUs (AMD EPYC)."]}}